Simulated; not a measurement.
{"formula": "LiBiO2", "space_group": "Ibam", "property": "lattice thermal conductivity", "of": {"temperature_K": 300}, "method": {"name": "harmonic phonons by finite displacements in r²SCAN+rVV10", "program": "Our DFT code for the forces and phonopy 4.13 for the interpolation, with our own scripts for the force constants and sums", "known_error": "In our tests of r²SCAN, 11 of 136 crystals with a measured structure had an imaginary mode, and in 7 crystals whose lowest mode was at 20i to 73i cm⁻¹, VASP's lay within 9 cm⁻¹ of it."}, "notes": ["Wavevectors q are in the reciprocal axes of the conventional cell. After ≡ comes the shortest equivalent one.", "The vibrations are calculated without spin–orbit coupling, which can shift them with such heavy atoms.", "The remaining notes are on the crystal's structure and ground state.", "Without spin–orbit coupling, a wide gap in r²SCAN+rVV10 of an oxide of Bi is typically within about 10% of the measured edge of absorption.", "With spin–orbit coupling a gap in r²SCAN+rVV10 is usually too narrow, so it needn't be nearer the real one than the gap without."], "caution": "Some of these results are doubtful; see the notes after them.", "structure": {"cell": {"a": 5.301, "b": 18.138, "c": 4.658}, "sites": [["Li", "8g", 0, 0.2488, 0.25], ["Bi", "8j", 0.2434, 0.0896, 0], ["O", "8j", 0.153, 0.9167, 0], ["O", "8j", 0.2462, 0.7021, 0]], "relaxed_in": "r²SCAN+rVV10", "starting_structure": "a calculated one from the Materials Project"}, "values": {"conductivity_W_per_m_K": null}, "ground_state": {"method": "r²SCAN+rVV10", "program": "our DFT code", "energy_above_hull_meV_per_atom": 0, "magnetic_order": "none"}, "notes_on_the_results": {"notes": ["No conductivity was calculated, since the Boltzmann equation needs every phonon to be real.", "There are imaginary modes at 3 of the 5 wavevectors that were calculated. The lowest calculated mode is 107i cm⁻¹ at the zone-boundary point q = (0, 0, 1) ≡ (0, 1, 0). It has 95% of its kinetic energy on O, and moves the atoms mostly along c. O moves furthest. So the crystal would distort at 0 K, unless zero-point motion prevents it. Heat can make such a structure stable, which harmonic phonons can't show."]}, "run_times": {"this_property": ["Our DFT code, r²SCAN+rVV10 single point (16 atoms, 72 k-points): 13 s on 4 vCPUs (AMD EPYC).", "Our DFT code, r²SCAN+rVV10 single point, 63 runs: from 7 s (16 atoms, 72 k-points) to 23 s (32 atoms, 36 k-points) on 16 vCPUs (AMD EPYC), summing to 15 min.", "Our DFT code, r²SCAN DFPT permittivity and Born charges with their ground state (16 atoms, 64 k-points, 432-point k-mesh for the density and further k-points of its own for the field's response): 42 s on 16 vCPUs (AMD EPYC).", "phonopy, phonon spectrum and thermal properties from given force constants (16 atoms): 5 s on 4 vCPUs (AMD EPYC).", "phonopy, phonon density of states from given force constants (16 atoms): 3 s on 4 vCPUs (AMD EPYC).", "Together these used 4.3 vCPU-hours."]}}